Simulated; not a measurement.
{"formula": "CaIr2B2", "space_group": "Fddd", "property": "electric field gradients and quadrupole couplings", "method": {"name": "r²SCAN", "program": "dft", "known_error": "These runs use's own PAW data, which differ from the ground state's."}, "notes": ["The gradients are for atoms at rest. Vzz is the tensor's principal value of largest size. A coupling is the size of eQVzz/h, for the isotope's tabulated quadrupole moment Q (Stone, IAEA, INDC(NDS)-0833, 2021).", "Spin–orbit coupling is left out, which can move the gradients at and beside Ir. In our tests it moved some heavy elements' by next to nothing, and Bi's in Bi₂Se₃ by over half."], "caution": "Some of these results are doubtful; see the notes after them.", "values": {"sites": {"Ca": {"Vzz_1e21_V_per_m2": 2.92, "asymmetry": 0.17, "isotope": "43Ca", "quadrupole_coupling_size_MHz": 2.88, "highest_NQR_line_MHz": 0.615}, "Ir": {"Vzz_1e21_V_per_m2": 33.9, "asymmetry": 0.09, "Vzz_axis": "at 65° to its shortest bond (to B)", "isotope": "191Ir", "quadrupole_coupling_size_MHz": 668, "highest_NQR_line_MHz": 335}, "B": {"Vzz_1e21_V_per_m2": -1.26, "asymmetry": 0.98, "isotope": "11B", "quadrupole_coupling_size_MHz": 1.23, "highest_NQR_line_MHz": 0.71}}}, "structure": {"origin_choice": 2, "cell": {"a": 5.949, "b": 9.243, "c": 10.654}, "sites": [["Ca", "8a", 0.125, 0.125, 0.125], ["Ir", "16g", 0.125, 0.125, 0.4947], ["B", "16f", 0.125, 0.4473, 0.125]], "relaxed_in": "r²SCAN", "starting_structure": "a measured one from the Crystallography Open Database"}, "ground_state": {"method": "r²SCAN", "program": "dft", "energy_above_hull_meV_per_atom": 0, "magnetic_order": "none"}, "notes_on_the_results": {"notes": ["Among the atoms of Ir, Vzz lies along 2 different directions.", "By Löwdin's projections in the DFT code, Ir's d orbitals hold 7.87 electrons, and dxy + dx²−y² − (dxz + dyz)/2 − dz² is −0.35, with z along the axis of Vzz. These counts move charge from anions to cations, so they compare only between sites with like neighbours, and to about 0.03 electron. A positive imbalance makes Vzz more positive, but uneven p orbitals, which aren't counted, often outweigh it.", "The gradient at Ir is less sure than the known error says.", "At Ca and B, a coarser mesh of k-points may change the gradient by up to a quarter, or by 0.04 × 10²¹ V/m² where it is small.", "Where the asymmetry is near 1, Vzz's sign and axis say little."]}, "run_times": {"this_property": ["r²SCAN single point with electric field gradients (10 atoms, 2,880 k-points): 4.4 min on 4 vCPUs (Intel Xeon).", "r²SCAN single point with electric field gradients on a coarser k-mesh as a check (10 atoms, 1,296 k-points): 38 s on 4 vCPUs (Intel Xeon).", "r²SCAN single point (10 atoms, 9×9×9 k-mesh): 12 s on 4 vCPUs (AMD EPYC).", "Together these used 21 vCPU-minutes."]}}